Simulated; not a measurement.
{"formula": "RbMn2Br6", "space_group": "C2/m", "property": "effective masses", "method": {"name": "r²SCAN+U+rVV10 without spin–orbit coupling or phonons, as the bare bands' conductivity masses, averaged over each edge's carriers at 300 K", "program": "The DFT code and BoltzTraP2 26.3.1"}, "notes": ["A carrier's mass is the harmonic mean over directions.", "The distance to the next band is the least at one k-point, among the states within 0.1 eV of the edge.", "The masses are averaged over magnetic domains.", "The moments are held in their order, which a real crystal may have lost at 300 K. Another order, even of nearly the same energy, can halve or double a heavy mass.", "Values are capped at 50 mₑ. A heavier mass is only rough, and the interpolation's noise can make it far too light.", "These masses can depend strongly on the U, and with the same U two codes differed by a quarter in one of our tests. Real carriers in such a crystal may hop as small polarons, which are left out.", "The remaining notes are on the crystal's structure and ground state.", "In our tests on five chlorides and bromides, the gap in r²SCAN with a U was up to 1.5 eV too narrow.", "r²SCAN+U+rVV10 can choose the wrong magnetic order, or give one to a crystal that really has none."], "caution": "Some of these results are doubtful; see the notes after them.", "structure": {"cell": {"a": 11.942, "b": 5.665, "c": 10.148, "beta": 116.2}, "sites": [["Rb", "2a", 0, 0, 0], ["Mn", "4i", 0.1801, 0, 0.5769], ["Br", "4i", 0.0159, 0, 0.6744], ["Br", "4i", 0.3152, 0, 0.4393], ["Br", "4i", 0.3424, 0, 0.8353]], "relaxed_in": "r²SCAN+U+rVV10 (U = 1.7 eV on Mn)", "starting_structure": "a calculated one from the Alexandria database"}, "values": {"electron_mass_mₑ": 30, "electron_masses_by_direction_mₑ": {"normal to the bc plane": 15, "along c": "over 50", "along b": "over 50"}, "electron_density_of_states_mass_mₑ": 13, "effective_density_of_conduction_states_at_300_K_per_cm3": 1.1e+21, "distance_to_the_next_conduction_band_of_its_spin_eV": 3.15, "hole_mass_mₑ": 10, "hole_masses_by_direction_mₑ": {"at 2° from c": 3.8, "at 2° from the normal to the bc plane": 37, "along b": "over 50"}, "hole_density_of_states_mass_mₑ": 11, "effective_density_of_valence_states_at_300_K_per_cm3": 8.6e+20, "distance_to_the_next_valence_band_of_its_spin_eV": 0.44}, "ground_state": {"method": "r²SCAN+U+rVV10", "program": "dft", "energy_above_hull_meV_per_atom": 91, "magnetic_order": "antiferromagnetic"}, "notes_on_the_results": {"notes": ["Electrons: 14.9 mₑ normal to the bc plane, 55 along c and 61 along b, with a harmonic mean of 29.5. Their density-of-states mass, with all bands and valleys, is 12.7 mₑ. At the edge's own wavevector, the next band of its spin lies 3.17 eV higher. Among the states within 0.1 eV of the edge, that vertical distance falls to about 3.15 eV.", "Holes: 3.83 mₑ at 2° from c, 37.2 at 2° from the normal to the bc plane and 140 along b, with a harmonic mean of 10.2. Their density-of-states mass, with all bands and valleys, is 10.5 mₑ. At the edge's own wavevector, the next band of its spin lies 0.63 eV lower. Among the states within 0.1 eV of the edge, that vertical distance falls to about 0.44 eV.", "HSE06 puts a band edge in another valley, so the masses may differ from these.", "The gap of these bands, 0.34 eV, is well under HSE06's, 0.71, so their edges may be other states than the real ones, or have other shapes.", "The real crystal may be a metal, without these band edges.", "The magnetic cell is twice as large as the crystal's primitive cell. That folds the bands, so the next band can be the same one, brought from another wavevector."], "on_the_method": {"known_error": "We have no test on magnets or on bands as narrow as its electrons' and holes', whose masses depend strongly on the functional and the U, and whose real carriers often hop as small polarons."}}, "run_times": {"this_property": ["r²SCAN+U+rVV10 single point with band energies, 5 runs (18 atoms, 192 k-points, spin-polarised): from 54 s (bands at 50 k-points) to 2.6 min (bands at 320 k-points) on 16 vCPUs, summing to 7.6 min.", "BoltzTraP2, band interpolation and Boltzmann transport (18 atoms, 4 bands, 314 irreducible k-points): 2 s on 4 vCPUs (Intel Xeon).", "Together these used 2.0 vCPU-hours."]}}